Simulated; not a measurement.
{"formula": "Sc3NiN", "space_group": "Cmcm", "property": "orbital make-up of the electronic states", "method": {"name": "r²SCAN, with Löwdin's projections of the states", "program": "our DFT code", "known_error": "In our tests on 61 crystals, our DFT code and VASP agreed within 0.05 eV on a centre and 1 point on a share nine times in ten, but another choice of orbitals often changes a share by 10 to 60% of itself, and typically moves a centre by 0.1 eV, or by 0.3 for an early metal's d and 0.7 for a metal's p."}, "notes": ["Our DFT code projects the states on free atoms' orbitals, made orthogonal by Löwdin's method, and our own script averages over energy, so counts and shares are approximate.", "A shell's centre is the mean energy of the middle 80% of its filled states, over all its element's atoms, and its marks are the means around their 10% and 90% points. Its count includes its share of the bonds, so a formally empty shell has one too.", "What a shell has below the lowest energy that is counted, as in the 2s bands of N, O and F, is left out, so its count can be short.", "Energies are from the Fermi level, and states are counted down to −12 eV. A shell may have gaps between its marks, so its centre is a mean and needn't be a level. Weight in a distant band can pull a mark far out, and the centre too.", "Densities of states are of both spins, and are converged to about 5%, except beside narrow peaks and in dips. Those at the Fermi level are averaged over about 0.1 eV, so beside a steep edge they take in its tail.", "The rest of the states lies in shells that aren't named, such as most elements' outer s, or in no orbital, as between the atoms. Most metals' empty p shells aren't projected on, so their neighbours' counts and shares take in part of that weight.", "The d shell of Sc is wide enough to take in part of the neighbours' states, so its weight in the filled states and at the Fermi level can be too high."], "caution": "The crystal's structure or ground state is in some doubt; see the notes after the results.", "values": {"filled_shells": {"Sc 3d": {"electrons_per_atom": 1.7, "centre_eV": -1.95, "lower_mark_eV": -4.3, "upper_mark_eV": -0.2}, "Ni 3d": {"electrons_per_atom": 8.9, "centre_eV": -1.97, "lower_mark_eV": -2.3, "upper_mark_eV": -1.3}, "N 2p": {"electrons_per_atom": 4.3, "centre_eV": -3.9, "lower_mark_eV": -4.9, "upper_mark_eV": -2.5}}, "states_at_the_fermi_level_per_eV_per_atom": 0.64, "mean_states_per_eV_per_atom_in_ranges_from_the_fermi_level": {"−1.5 to 0 eV": 0.58, "−0.3 to 0 eV": 0.76, "0 to 0.3 eV": 0.7, "0 to 1.5 eV": 0.71}, "shares_at_the_fermi_level_percent": {"Sc 3d": 69, "Ni 3d": 9, "N 2p": 2, "the rest": 19}, "states_at_the_fermi_level_per_eV_per_atom_of_its_element": {"Sc 3d": 0.74, "Ni 3d": 0.3, "N 2p": 0.061}}, "structure": {"cell": {"a": 3.248, "b": 11.387, "c": 8.542}, "sites": [["Sc", "4c", 0, 0.0632, 0.25], ["Sc", "8f", 0, 0.3719, 0.0608], ["Ni", "4c", 0, 0.745, 0.25], ["N", "4a", 0, 0, 0]], "relaxed_in": "r²SCAN", "starting_structure": "a calculated one from the Alexandria database"}, "ground_state": {"method": "r²SCAN", "program": "our DFT code", "energy_above_hull_meV_per_atom": 90, "magnetic_order": "ferromagnetic", "kind_of_order_is_decided_in_this_method": false}, "notes_on_the_results": {"notes": ["Within 1.5 eV of the Fermi level the density of states, per eV and atom and averaged over about 0.1 eV, is highest (0.87) at +1.30 eV. Within 1.5 eV of the Fermi level it is lowest (0.39) at −1.40 eV.", "The remaining notes are on the crystal's structure and ground state.", "The magnetic order is undecided, since a rougher run with opposed spins, which are slight within the atomic spheres, ended near or below parallel spins and wasn't followed up. DFT often gives a metal weak moments that the real one lacks, so this one's may not be real."]}, "run_times": {"this_property": ["Our DFT code, r²SCAN single point with density of states, 2 runs (10 atoms, 3,528-point k-mesh for the density of states, spin-polarised): 66 s (484 k-points) and 4.3 min (2,023 k-points) on 16 vCPUs."]}}